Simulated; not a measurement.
{"formula": "NaCu6InO8", "space_group": "Pm-3", "property": "altermagnetism and spin splitting", "method": {"name": "r²SCAN+U (U = 3 eV on Cu)", "program": "dft", "known_error": "Its classing of a given order agreed with a second analysis for all 137 antiferromagnets in our tests, so it is as sure as the calculated order and structure."}, "notes": ["These values belong to the calculated collinear order, which may well not be the real one, and another order would have others.", "The remaining notes are on the crystal's structure and ground state.", "In our tests on ten oxides and oxychlorides of divalent Cu, the gap in r²SCAN with a U missed measured ones by 0.4 eV on average, and was from 1.0 too narrow to 0.4 too wide.", "r²SCAN+U can choose the wrong magnetic order, or give one to a crystal that really has none."], "caution": "The crystal's structure or ground state is in some doubt; see the notes after the results.", "values": {"is_altermagnet": false, "largest_spin_moment_within_a_sphere_μB": 0.6}, "structure": {"cell": {"a": 5.51}, "sites": [["Na", "1a", 0, 0, 0], ["Cu", "6f", 0.2455, 0, 0.5], ["In", "1b", 0.5, 0.5, 0.5], ["O", "8i", 0.2583, 0.2583, 0.2583]], "relaxed_in": "r²SCAN+U (U = 3 eV on Cu)", "starting_structure": "a calculated one, made by putting other elements into a structure from the Materials Project or the Crystallography Open Database and relaxing it with the learned potential PET-OMat"}, "ground_state": {"method": "r²SCAN+U", "program": "dft", "energy_above_hull_meV_per_atom": 64, "magnetic_order": "antiferromagnetic"}, "notes_on_the_results": {"notes": ["In the calculated order, spins are opposed in 1/3 of the Cu–Cu pairs at 2.71 Å and in 1/3 at 2.81 Å. The real crystal's pattern can be another.", "It isn't an altermagnet, since a translation takes one spin's atoms to the other's, which makes the two spins' bands the same at every k-point. None of the orders that were searched is one.", "The remaining notes are on the crystal's structure and ground state.", "In its magnetic order, a distortion strains the crystal by up to 0.2% and shifts atoms by up to 0.05 Å, which is averaged out in the structure that is given."]}}